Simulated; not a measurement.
{"formula": "Sc6MgIn", "space_group": "P4/mmm", "property": "electric field gradients and quadrupole couplings", "method": {"name": "r²SCAN", "program": "dft", "known_error": "In our tests on 74 crystals, none a known magnet or with a U, 83 quadrupole couplings lay typically 10% from the measured ones, but small ones can be far off, and in four salts with nearly degenerate d orbitals Fe's Mössbauer splittings were mostly 1.6 to 3 times too large."}, "notes": ["The gradients are for atoms at rest. Vzz is the tensor's principal value of largest size. A coupling is the size of eQVzz/h, for the isotope's tabulated quadrupole moment Q (Stone, IAEA, INDC(NDS)-0833, 2021). A site's number counts its element's sites in the structure's order.", "Spin–orbit coupling is left out, which can move the gradients at and beside In. In our tests it moved some heavy elements' by next to nothing, and Bi's in Bi₂Se₃ by over half.", "The gradients are those of the magnetic state, whose order, uneven filling of the orbitals or slight distortion can give a site a gradient or an asymmetry that the structure's symmetry forbids. Where it makes a site's atoms differ, the largest is given. An NQR line leaves out the hyperfine field of that order, which would split it.", "The remaining notes are on the crystal's structure and ground state.", "r²SCAN can give a metal moments that are too large, or that the real one lacks, and can choose the wrong order."], "caution": "Some of these results are doubtful; see the notes after them.", "values": {"sites": {"Sc1": {"Vzz_1e21_V_per_m2": -0.99, "asymmetry": 0.0, "isotope": "45Sc", "quadrupole_coupling_size_MHz": 5.25, "highest_NQR_line_MHz": 1.12}, "Sc2": {"Vzz_1e21_V_per_m2": -1.24, "asymmetry": 0.0, "isotope": "45Sc", "quadrupole_coupling_size_MHz": 6.62, "highest_NQR_line_MHz": 1.42}, "Sc3": {"Vzz_1e21_V_per_m2": -1.15, "asymmetry": 0.2, "isotope": "45Sc", "quadrupole_coupling_size_MHz": 6.13, "highest_NQR_line_MHz": 1.31}, "Mg": {"Vzz_1e21_V_per_m2": -0.41, "asymmetry": 0.0, "isotope": "25Mg", "quadrupole_coupling_size_MHz": 2.0, "highest_NQR_line_MHz": 0.599}, "In": {"Vzz_1e21_V_per_m2": 1.39, "asymmetry": 0.0, "Vzz_axis": "along c", "isotope": "115In", "quadrupole_coupling_size_MHz": 25.9, "highest_NQR_line_MHz": 4.31}}}, "structure": {"cell": {"a": 4.545, "c": 9.205}, "sites": [["Sc", "1a", 0, 0, 0], ["Sc", "1b", 0, 0, 0.5], ["Sc", "4i", 0, 0.5, 0.2554], ["Mg", "1c", 0.5, 0.5, 0], ["In", "1d", 0.5, 0.5, 0.5]], "relaxed_in": "r²SCAN", "starting_structure": "a calculated one from the Alexandria database"}, "ground_state": {"method": "r²SCAN", "program": "dft", "energy_above_hull_meV_per_atom": 40, "magnetic_order": "ferromagnetic", "kind_of_order_is_decided_in_this_method": false}, "notes_on_the_results": {"notes": ["By Löwdin's projections, In's p orbital along the axis of Vzz holds 1.05 electrons, and the two across it 1.04 each on average. These counts move charge from anions to cations, so they compare only between sites with like neighbours, and to about 0.03 electron. In our tests an imbalance of under 0.2 electron followed the gradient poorly.", "At Sc1, Sc2, Sc3 and Mg, a coarser mesh of k-points may change the gradient by up to a quarter, or by 0.04 × 10²¹ V/m² where it is small.", "The remaining notes are on the crystal's structure and ground state.", "The magnetic order is undecided, since the lowest states are too close to rank with confidence."]}, "run_times": {"this_property": ["r²SCAN single point with electric field gradients, 2 runs (8 atoms, spin-polarised): 32 s (968 k-points) and 59 s (2,028 k-points) on 16 vCPUs (AMD EPYC).", "r²SCAN single point (8 atoms, 486 k-points, spin-polarised): 86 s on 4 vCPUs (AMD EPYC).", "Together these used 30 vCPU-minutes."]}}